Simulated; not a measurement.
{"formula": "Co3B", "space_group": "Pnma", "property": "band gap", "method": {"name": "HSE06, without phonons or spin–orbit coupling", "program": "dft", "known_error": "In our tests HSE06 closed several narrow gaps, of up to 0.3 eV, and an optical one of 0.75 eV. A zero can also be false where the real crystal has a lower symmetry."}, "notes": ["The remaining notes are on the crystal's structure and ground state.", "r²SCAN puts the magnetic metals Cr, Fe and Co too low in energy beside many of their compounds, so one that has been made can seem unstable, most of all where that element is among its competing phases.", "r²SCAN can give a metal moments that are too large, or that the real one lacks, and can choose the wrong order."], "structure": {"cell": {"a": 5.11, "b": 6.571, "c": 4.403}, "sites": [["Co", "4c", 0.0228, 0.25, 0.1344], ["Co", "8d", 0.1838, 0.0594, 0.6507], ["B", "4c", 0.3801, 0.25, 0.9392]], "relaxed_in": "r²SCAN", "starting_structure": "a measured one from the Crystallography Open Database"}, "values": {"band_gap_eV": 0.0}, "measured": ["Measured: band gap 0 eV (a metal, no gap)."], "ground_state": {"method": "r²SCAN", "program": "dft", "energy_above_hull_meV_per_atom": 36, "band_gap_eV": 0.0, "magnetic_order": "ferromagnetic"}, "notes_on_the_results": {"notes": ["Neither spin has a gap at the Fermi level in HSE06."]}, "run_times": {"this_property": ["HSE06 single point with band energies (16 atoms, 96 k-points, bands at 9 k-points, spin-polarised): 34 min on 16 vCPUs (AMD EPYC).", "HSE06 single point (16 atoms, 96 k-points, spin-polarised): 8.6 min on 16 vCPUs (AMD EPYC).", "Together these used 11 vCPU-hours."]}}